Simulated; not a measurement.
{"what": "The passage of one Si atom through graphene with a six-atom hole (one ring) whose 6 rim atoms are replaced by N.", "series": ["Non-metal atoms through graphene with a six-atom hole (one ring) whose 6 rim atoms are replaced by N (the atom changes)", "Si atoms through openings in graphene (the opening changes)"], "method": "Plane-wave PAW DFT in VASP 6.6.1, with Gaussian smearing of 0.05 eV, and a correction of the energy for the cell's dipole. Structures, and every value that names no other method, are from r²SCAN+rVV10 on a shifted 2×2 k-mesh, at its own lattice constant. Structures, paths and vibrations are on quicker settings (450 eV, coarser grids and softer datasets), and the values under energies are single points at 500 eV. At each minimum and top the next lower total moment was tried too. So was the next higher, if the free guest and the empty sheet have that much, if moments were opposed, or if the gap for turning a spin was under 1.2 eV. Where a low-lying state had two or more unpaired electrons on separate atoms, one start with those opposed was tried as well. The values of HSE06+D3(BJ), rev-vdW-DF2, RPBE+D3(0) are single points at those structures, from r²SCAN+rVV10's lowest spin state and any of another total within 0.4 eV, and not their own minima or saddles. D3 is added by the library dftd3, with no three-body term. Each value under energies includes the change that r²SCAN+rVV10 gave on a shifted 4×4 k-mesh. The periodic cell is neutral, with one guest, and the sheet free-standing, with no substrate or field. Spin is collinear, with no spin–orbit coupling. Energies are static, with no zero-point or thermal terms, except where they say so.", "search": "The learned potential PET-MAD-S 1.6 proposed the structures: it dropped the atom on up to ten spots of each face (or of one, where they're alike) and put it at 16 random places in the sheet, all within 3.4 Å of the defect's middle. The minima and tops given here were then relaxed in r²SCAN+rVV10, with every atom free and the cell fixed, by our own optimiser. A hop's images were roughly relaxed across it, each with a spring to its proposed place, and its saddle was then converged with no spring. A saddle's order was tested only in the guest's own vibrations. The atom was also dropped into the widest channel in r²SCAN+rVV10 itself, and straight over the potential's best landing if that lay within the sheet and no other drop had reached it. The path is the lowest over all those hops, which may be joined through copies by symmetry. Hops that looked far lower than the highest weren't climbed. No path was tried on which the atom stays behind in place of one of the sheet's, or carries one away, so a lower route may exist.", "lab_check": "This kind missed its only measured barrier: r²SCAN+rVV10 gives 4.2 eV for H through flat graphene, four times the 1.0 eV that one lab infers for it (Sun et al., arXiv:1912.09220), perhaps of another process. H's binding to graphene is within 3% of a value inferred from its lifetime on graphite, and Si's bond in graphene's vacancy within 4% of its imaged length. Six of seven observed sites or moments are right. The exception is H on h-BN, which is seen on B in a thin film, and here rests unbonded. Nothing is checked for the chalcogenides, or for a barrier at a defect.", "known_errors": "The search can miss a lower path or minimum. Two random cases that were searched again, harder and from another seed, gave the same within 1 meV, which is too few to say how often. The cell's size is still untested for atoms. The other functionals are at the main one's lattice constant, so part of their spread is strain. In graphene and h-BN, RPBE gains about 0.8 eV for each Å by which the sheet's bonds lengthen in all, which can be most of a low barrier, and rev-vdW-DF2 a third of that. ", "definitions": "A minimum counts if the guest has pulled none of the sheet's atoms from its place and lies within 4.2 Å of the defect's axis, or else only where no other was found. A landing is the lowest such one that an atom dropped from that side relaxed into, which can lie within the sheet, or any lower one on the paths at over 0.5 Å from the middle on that side, if the way from there has the same top. A barrier is the path's top over that landing, so it leaves out the energy to get away again afterwards. The binding energy is the free atom's and the empty sheet's, less that of the deepest minimum that counts, which needn't lie on the path. A height is over the sheet's middle plane, as that lies about the atom. ", "empty_sheet": {"cell": "C60N6", "lattice_constant_A": 2.456, "faces_are_alike": true, "widest_straight_channel_radius_to_the_nuclei_A": 2.84, "buckling_A": 0.0, "cell_moment_muB": 0, "about": "It was relaxed from the lowest form that an earlier search, in our DFT code, had found from starts near the plain cut. One whose atoms have hopped to other sites could be lower.", "largest_move_as_the_opening_relaxed_A": 0.07}, "free_atom_moment_muB": {"r²SCAN+rVV10": 2.0, "HSE06+D3(BJ)": 2.0, "rev-vdW-DF2": 2.0, "RPBE+D3(0)": 2.0}, "outcome": "From above the atom relaxes as far as it does from below, so no barrier was found on the way in. What holds it back is the depth of its minimum. In r²SCAN+rVV10 the opening holds the atom 4.5 eV more tightly than the perfect sheet's face does, so getting away costs more than passing.", "energies": {"barrier_from_above_eV": {"r²SCAN+rVV10": 0.0}, "binding_energy_eV": {"r²SCAN+rVV10": 5.08, "HSE06+D3(BJ)": 5.01, "rev-vdW-DF2": 5.21, "RPBE+D3(0)": 4.73}, "deepest_minimum_over_an_adatom_on_the_perfect_sheet_eV": {"r²SCAN+rVV10": -4.51, "HSE06+D3(BJ)": -4.47, "rev-vdW-DF2": -4.52, "RPBE+D3(0)": -4.3}}, "agreement": {"binding_energy": "The 4 functionals span 0.48 eV (9% of r²SCAN+rVV10's value), and agree on the sign."}, "landing_from_above": {"height_A": 0.0, "nearest_neighbours_A": {"N": [1.9, 1.91]}, "moment_in_the_guest's_paw_sphere_muB": 0.0, "guest_bader_charge_e": 1.35, "largest_move_of_a_sheet_atom_A": 0.1, "cell_moment_muB": 0}, "held_in_the_widest_channel": {"about": "In r²SCAN+rVV10 on the quicker settings, with the atom held at the height at which that is narrowest, and all else roughly relaxed on a spring. It needn't be a minimum or a saddle.", "over_the_free_atom_eV": -3.66}, "structures": {"about": "Cartesian positions in Å, from r²SCAN+rVV10, of the guest and then of 24 of the sheet's atoms about its way.", "cell": [[14.737, 0.0, 0.0], [-7.368, 12.762, 0.0], [0.0, 0.0, 14.0]], "empty": ["C -1.17 3.50 0.00", "N 0.00 2.84 0.00", "C 2.45 -2.76 0.00", "C 3.67 -3.53 0.00", "N 2.46 -1.42 0.00", "N 2.46 1.42 0.00", "C 3.62 0.74 0.00", "C 1.17 3.50 0.00", "C 2.45 2.76 0.00", "C 1.22 4.94 0.00", "C 3.62 -0.74 0.00", "C 4.89 -1.41 0.00", "C 4.89 1.41 0.00", "C 3.67 3.53 0.00", "C -3.62 0.74 0.00", "C -2.45 -2.76 0.00", "C -1.17 -3.50 0.00", "C -3.62 -0.74 0.00", "N -2.46 -1.42 0.00", "N -2.46 1.42 0.00", "C -2.45 2.76 0.00", "C 1.22 -4.94 0.00", "N 0.00 -2.84 0.00", "C 1.17 -3.50 0.00"], "landing_from_above": ["Si 1.06 0.01 0.00", "C -1.17 3.50 0.00", "N -0.01 2.83 0.00", "C 2.42 -2.74 0.00", "C 3.64 -3.49 0.00", "N 2.44 -1.32 0.00", "N 2.44 1.32 0.00", "C 3.70 0.70 0.00", "C 1.17 3.49 0.00", "C 2.41 2.74 0.00", "C 1.22 4.93 0.00", "C 3.70 -0.70 0.00", "C 4.92 -1.41 0.00", "C 4.92 1.41 0.00", "C 3.64 3.49 0.00", "C -3.61 0.74 0.00", "C -2.46 -2.76 0.00", "C -1.17 -3.50 0.00", "C -3.61 -0.74 0.00", "N -2.46 -1.42 0.00", "N -2.46 1.43 0.00", "C -2.46 2.76 0.00", "C 1.22 -4.93 0.00", "N -0.01 -2.83 0.00", "C 1.17 -3.49 0.00"]}, "run_times": ["r²SCAN+rVV10 relaxations of the perfect sheet's unit in VASP, at eight lattice constants (2 atoms): 292 s on 8 vCPUs (AMD EPYC).", "r²SCAN+rVV10 relaxation in VASP, with any trials of other spin states, 6 runs (66 to 67 atoms): 354 to 8,330 s each on 16 vCPUs (AMD EPYC, Intel Xeon).", "a search for resting places and paths, by the learned potential PET-MAD-S 1.6 (67 atoms): 77 s on 8 vCPUs (Intel Xeon).", "r²SCAN+rVV10 relaxation of one image across its path, in VASP (67 atoms): 4,457 s on 16 vCPUs (AMD EPYC).", "single points in VASP, with any trials of other spin states, by r²SCAN+rVV10, rev-vdW-DF2, RPBE+D3(0), 2 runs (66 to 67 atoms): 1,938 to 3,558 s each on 16 vCPUs (AMD EPYC, Intel Xeon).", "single points in VASP, with any trials of other spin states, by r²SCAN+rVV10, HSE06+D3(BJ), 2 runs (66 to 67 atoms): 1,261 to 1,543 s each on 32 vCPUs (AMD EPYC, Intel Xeon).", "single points in VASP, with any trials of other spin states, by r²SCAN+rVV10, rev-vdW-DF2, RPBE+D3(0) (1 atoms): 624 s on 8 vCPUs (AMD EPYC).", "single points in VASP, with any trials of other spin states, by r²SCAN+rVV10, HSE06+D3(BJ) (1 atoms): 360 s on 8 vCPUs (AMD EPYC).", "single points in VASP, with any trials of other spin states, by r²SCAN+rVV10 (1 atoms): 328 s on 8 vCPUs (AMD EPYC)."]}